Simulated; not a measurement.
{"material": "amorphous SiO₂/largely crystalline HfO₂ with an oxide layer of Tl, at 10.9×10¹⁴ cations/cm²", "family": "thinner and thicker dipole layers between amorphous silica and largely crystalline hafnia", "design": {"dopant": "Tl", "codopant": null, "share": 50, "cations": 12}, "added_cations_1e14_per_cm2": {"Tl": 10.88}, "method": "Learned potentials made this structure. NEP89 quenched the two films, and PET-MAD relaxed them, and then, with every mass set to 25 u, melted the middle of the stack at 5000 K, held it at 3200 K for 4.5 ps, cooled it to 1400 K in 9 ps and then to 100 K, and relaxed it. r²SCAN at 500 eV (PAW, Γ point, dipole correction) then relaxed it for up to 12 steps, towards 0.12 eV/Å. Atoms tagged 0 stayed where the potentials put them, and those tagged 2 moved as one body. The undoped stacks' and crystalline oxides' values were calculated beforehand in the DFT code, with the same PAW files. A threshold shift is the vacuum step of a blank, which is the same stack with a layer of HfO₂, less this stack's. The blank's layer has as many cations as this one. What HSE06 adds to the blank is taken from a blank with eight. No cell was tested for whether bonds still join the silica to the hafnia.", "check_against_measurements": "At this dose the method failed its check. With La, Al and Y, mean shifts from the blank were 0.37 V off, where predicting no shift gives 0.29, though the three came out in the measured order. From the stack with no layer, which wasn't the check's zero, they were 0.20 V off. The measured values were interpolated or scaled from other doses, and the other elements and quantities are unchecked at this one. No measured shift was compared for Tl.", "limits": "There is no silicon channel, gate metal or fixed charge, and the layer was put at the interface by hand. The potentials have no explicit long-range electrostatics. PET-MAD's energies favour large dipoles more than r²SCAN's do, so it probably exaggerates differences between layers. The slab's free faces can set its gap. The melt's height is fixed by an assumed volume for each oxide, which the added thickness mostly repeats.", "note": "This is one small glass. Its step scatters from glass to glass by 0.6 to 1.2 V, depending on the layer, so only the mean of many is a prediction. A state's shares are as the DFT code divides it among the atoms, and another division would give other shares.", "zero_of_the_shifts": "The blank only adds HfO₂ to HfO₂, which should shift nothing, yet its vacuum step lies 0.41 ± 0.05 V from that of the stack with no layer, for an unknown cause. So the zero of these shifts is unsure by about that much, and those from the blank were mostly more negative than the measured ones.", "threshold_shift_of_all_cells_V": {"mean": -1.462, "standard_error": 0.076, "cells": 119, "mean_from_the_stack_with_no_layer": -1.042}, "r2SCAN": {"vacuum_step_hafnia_less_silica_eV": -0.871, "slab_gap_eV": 3.169, "highest_filled_state_shares": {"O": 0.62, "Si": 0.01, "Hf": 0.03, "Tl": 0.34}, "lowest_empty_state_shares": {"O": 0.31, "Si": 0.01, "Hf": 0.11, "Tl": 0.57}, "threshold_shift_V": -0.159, "largest_force_left_eV_per_angstrom": 0.082, "dopants": {"Tl": {"effective_coordination_number": 3.07, "oxygen_bond_angstrom": 2.589, "share_of_its_oxygens_on_Si": 0.46, "share_of_its_oxygens_on_Hf": 0.54}}, "Si_O_Si_bridges": 44, "oxygens_on_one_Si": 8, "O_O_bonds": 0}, "structure_from_the_learned_potentials": {"cell_angstrom": [10.5, 10.5, 31.0], "elements": "O Si O Si O O Si Si O Si O Si O O O O Si O O O O Si Si O O O Si O O O O O Si O O O O Si O O O O Si O O Si Si Si O O O Si O O Si O O O O O O Si Si O O O O O Si Si Si Si O Hf O O Hf O O O Hf Hf O O O Hf O Hf O Hf O O Hf O O O O Hf O O O O O Hf Hf O O Hf Hf O O Hf Hf O Hf O O Hf O O O O O O O O Hf O Hf O Hf O O O O O O Hf O O O Hf Hf Hf Tl Tl Tl O O Tl Tl O Tl Tl O Tl Tl Tl Tl O Tl O", "tags": "001110000111110001010111100110010101011101101011111100110110000000000011112222222112121111212222121111112121222222222121111222211122121211112111111111111111111111", "positions_angstrom": [[10.264, 2.8, 5.677], [2.263, 7.018, 7.221], [3.832, 3.671, 10.947], [8.432, 2.135, 13.534], [3.854, 7.134, 11.214], [3.798, 2.827, 8.466], [10.419, 5.594, 7.717], [8.931, 3.667, 6.186], [3.517, 6.931, 6.218], [4.933, 8.087, 11.993], [6.199, 2.983, 9.92], [4.58, 2.712, 9.89], [7.586, 5.147, 12.616], [5.183, 9.297, 10.945], [2.628, 7.058, 8.802], [5.298, 7.05, 8.042], [6.586, 6.3, 8.634], [7.909, 0.819, 14.301], [7.691, 7.498, 8.699], [8.756, 6.695, 10.908], [1.378, 5.684, 7.038], [3.043, 3.773, 14.737], [1.844, 0.867, 14.774], [8.901, 2.517, 10.084], [0.553, 0.311, 11.074], [4.754, 1.205, 6.525], [3.985, 2.627, 6.862], [7.083, 0.604, 10.532], [9.903, 1.896, 12.82], [5.816, 10.239, 8.495], [1.142, 0.468, 6.307], [4.392, 8.509, 13.426], [9.658, 3.0, 8.747], [1.895, 0.981, 13.116], [2.437, 2.69, 6.313], [2.59, 4.915, 15.765], [10.167, 6.987, 8.493], [7.28, 6.197, 11.482], [1.323, 2.911, 11.338], [2.164, 2.442, 15.186], [7.506, 3.908, 5.399], [1.463, 8.248, 10.795], [5.64, 0.029, 10.071], [3.308, 9.922, 7.617], [8.558, 3.367, 14.568], [5.055, 7.336, 6.455], [0.574, 9.49, 10.17], [9.054, 7.538, 9.552], [6.447, 5.738, 10.141], [7.42, 2.469, 12.269], [9.535, 8.989, 10.043], [2.41, 4.111, 11.608], [1.452, 8.335, 6.713], [1.031, 9.946, 8.714], [2.464, 6.988, 10.414], [4.472, 1.151, 10.344], [5.306, 8.948, 6.231], [1.903, 5.523, 10.932], [6.396, 7.394, 12.14], [5.923, 6.235, 5.589], [10.247, 4.506, 8.899], [1.723, 9.815, 7.292], [6.281, 4.722, 6.16], [6.855, 5.044, 7.65], [4.933, 3.802, 6.232], [8.547, 2.899, 7.568], [9.44, 5.187, 6.495], [0.447, 2.175, 8.162], [0.943, 2.064, 6.592], [4.836, 10.209, 7.19], [0.789, 1.55, 12.078], [7.42, 2.189, 10.681], [4.618, 3.407, 14.754], [7.474, 9.01, 19.607], [0.613, 6.414, 25.537], [0.608, 8.856, 25.599], [9.363, 2.468, 25.176], [2.359, 6.463, 23.579], [4.109, 6.413, 25.536], [2.36, 1.216, 23.595], [2.359, 7.709, 25.168], [4.106, 3.853, 20.301], [7.599, 0.223, 21.874], [9.36, 9.188, 23.786], [5.708, 7.786, 19.67], [5.862, 2.468, 25.176], [0.694, 0.041, 21.996], [5.662, 6.731, 21.482], [4.192, 5.218, 21.981], [0.497, 3.787, 20.228], [5.857, 6.467, 23.578], [9.415, 5.312, 19.924], [0.612, 5.051, 24.06], [2.36, 3.934, 23.779], [7.611, 8.856, 25.601], [0.611, 3.613, 25.595], [9.064, 2.784, 20.605], [9.36, 7.712, 25.169], [6.088, 2.912, 20.777], [3.927, 7.764, 21.526], [0.583, 5.177, 21.924], [7.276, 4.618, 18.217], [3.964, 3.82, 18.315], [9.51, 0.825, 21.182], [4.11, 10.303, 24.077], [4.035, 0.069, 21.996], [9.363, 6.464, 23.582], [2.669, 5.506, 17.7], [7.612, 10.304, 24.079], [5.862, 3.939, 23.782], [7.612, 1.171, 25.554], [2.361, 2.466, 25.177], [0.61, 10.303, 24.077], [9.364, 3.934, 23.777], [7.614, 5.05, 24.058], [0.614, 1.169, 25.553], [4.108, 8.854, 25.597], [9.476, 6.61, 21.472], [4.112, 1.168, 25.552], [2.705, 5.564, 19.851], [3.937, 1.753, 20.243], [7.621, 7.816, 17.991], [4.443, 6.534, 17.381], [5.862, 9.192, 23.789], [7.614, 3.613, 25.591], [5.861, 1.22, 23.595], [5.86, 7.71, 25.168], [5.731, 5.347, 19.994], [7.606, 4.172, 20.186], [7.786, 7.766, 21.177], [4.11, 5.05, 24.06], [2.359, 9.189, 23.786], [9.14, 10.123, 19.677], [9.361, 1.215, 23.596], [0.627, 7.642, 21.084], [7.609, 6.416, 25.532], [2.291, 3.306, 21.227], [2.338, 1.292, 21.47], [0.748, 1.694, 20.164], [7.599, 5.278, 21.906], [4.11, 3.611, 25.593], [5.725, 0.989, 21.296], [2.296, 6.617, 21.484], [6.188, 6.384, 18.223], [9.79, 5.651, 17.116], [2.293, 1.805, 17.862], [0.602, 9.164, 17.816], [0.378, 0.44, 15.288], [6.073, 10.442, 19.641], [5.129, 9.225, 15.652], [3.779, 9.154, 19.418], [2.986, 10.358, 15.28], [9.893, 5.154, 13.421], [5.032, 1.249, 13.429], [1.042, 4.058, 18.363], [9.269, 9.453, 14.045], [9.304, 1.925, 16.56], [2.159, 7.983, 14.303], [5.691, 2.575, 17.095], [1.359, 6.934, 17.517], [6.552, 5.128, 14.77], [2.583, 4.253, 13.21]]}, "structure_after_r2SCAN": {"cell_angstrom": [10.5, 10.5, 31.0], "elements": "O Si O Si O O Si Si O Si O Si O O O O Si O O O O Si Si O O O Si O O O O O Si O O O O Si O O O O Si O O Si Si Si O O O Si O O Si O O O O O O Si Si O O O O O Si Si Si Si O Hf O O Hf O O O Hf Hf O O O Hf O Hf O Hf O O Hf O O O O Hf O O O O O Hf Hf O O Hf Hf O O Hf Hf O Hf O O Hf O O O O O O O O Hf O Hf O Hf O O O O O O Hf O O O Hf Hf Hf Tl Tl Tl O O Tl Tl O Tl Tl O Tl Tl Tl Tl O Tl O", "tags": "001110000111110001010111100110010101011101101011111100110110000000000011112222222112121111212222121111112121222222222121111222211122121211112111111111111111111111", "positions_angstrom": [[10.264, 2.8, 5.677], [2.263, 7.018, 7.221], [3.836, 3.655, 10.925], [8.456, 2.115, 13.564], [3.832, 7.152, 11.231], [3.798, 2.827, 8.466], [10.419, 5.594, 7.717], [8.931, 3.667, 6.186], [3.517, 6.931, 6.218], [4.918, 8.093, 12.014], [6.207, 2.97, 9.936], [4.591, 2.691, 9.885], [7.628, 5.101, 12.532], [5.238, 9.257, 10.931], [2.628, 7.058, 8.802], [5.298, 7.05, 8.042], [6.586, 6.3, 8.634], [7.838, 0.865, 14.352], [7.691, 7.498, 8.699], [8.737, 6.746, 10.907], [1.378, 5.684, 7.038], [3.251, 3.991, 14.646], [1.877, 1.152, 14.886], [8.908, 2.516, 10.085], [0.682, 0.317, 11.093], [4.754, 1.205, 6.525], [3.985, 2.627, 6.862], [7.094, 0.601, 10.537], [9.888, 1.808, 12.814], [5.816, 10.239, 8.495], [1.142, 0.468, 6.307], [4.375, 8.572, 13.43], [9.658, 3.0, 8.747], [1.882, 1.039, 13.239], [2.437, 2.69, 6.313], [3.03, 5.224, 15.658], [10.167, 6.987, 8.493], [7.271, 6.205, 11.465], [1.338, 2.943, 11.45], [2.241, 2.765, 15.126], [7.506, 3.908, 5.399], [1.444, 8.237, 10.785], [5.656, 0.015, 10.077], [3.308, 9.922, 7.617], [8.656, 3.398, 14.525], [5.055, 7.336, 6.455], [0.588, 9.505, 10.179], [9.059, 7.571, 9.545], [6.436, 5.744, 10.134], [7.448, 2.46, 12.286], [9.543, 9.026, 10.03], [2.442, 4.148, 11.594], [1.452, 8.335, 6.713], [1.031, 9.946, 8.714], [2.457, 6.995, 10.411], [4.477, 1.128, 10.332], [5.306, 8.948, 6.231], [1.9, 5.514, 10.867], [6.348, 7.33, 12.193], [5.923, 6.235, 5.589], [10.247, 4.506, 8.899], [1.723, 9.815, 7.292], [6.281, 4.722, 6.16], [6.855, 5.044, 7.65], [4.933, 3.802, 6.232], [8.547, 2.899, 7.568], [9.44, 5.187, 6.495], [0.447, 2.175, 8.162], [0.943, 2.064, 6.592], [4.836, 10.209, 7.19], [0.812, 1.542, 12.133], [7.434, 2.18, 10.7], [4.778, 3.483, 14.618], [8.043, 9.884, 19.353], [1.194, 7.318, 25.343], [1.189, 9.759, 25.404], [9.944, 3.371, 24.982], [2.94, 7.367, 23.384], [4.69, 7.316, 25.341], [2.941, 2.119, 23.4], [2.94, 8.613, 24.973], [4.707, 4.716, 20.122], [8.183, 1.116, 21.7], [9.94, 10.092, 23.591], [6.282, 8.644, 19.458], [6.443, 3.371, 24.982], [1.263, 0.934, 21.802], [6.25, 7.61, 21.282], [4.76, 6.102, 21.779], [1.067, 4.664, 20.061], [6.438, 7.371, 23.383], [10.02, 6.188, 19.736], [1.193, 5.954, 23.866], [2.941, 4.837, 23.585], [8.192, 9.759, 25.406], [1.192, 4.516, 25.401], [9.642, 3.672, 20.428], [9.941, 8.615, 24.974], [6.695, 3.787, 20.581], [4.514, 8.625, 21.339], [1.174, 6.058, 21.736], [7.894, 5.534, 18.039], [4.591, 4.608, 18.153], [10.079, 1.711, 20.977], [4.691, 11.206, 23.882], [4.62, 0.946, 21.802], [9.944, 7.367, 23.387], [3.257, 6.166, 17.446], [8.192, 11.207, 23.884], [6.443, 4.842, 23.587], [8.193, 2.074, 25.359], [2.942, 3.369, 24.982], [1.191, 11.206, 23.883], [9.945, 4.837, 23.583], [8.195, 5.953, 23.864], [1.195, 2.072, 25.359], [4.689, 9.758, 25.402], [10.073, 7.497, 21.274], [4.693, 2.072, 25.358], [3.276, 6.428, 19.597], [4.539, 2.637, 20.081], [8.148, 8.705, 17.725], [5.035, 7.211, 17.09], [6.442, 10.096, 23.595], [8.195, 4.516, 25.397], [6.442, 2.123, 23.4], [6.441, 8.614, 24.973], [6.309, 6.212, 19.807], [8.199, 5.069, 19.998], [8.407, 8.657, 20.918], [4.691, 5.953, 23.866], [2.94, 10.092, 23.591], [9.664, 11.052, 19.452], [9.942, 2.118, 23.401], [1.232, 8.5, 20.871], [8.19, 7.319, 25.337], [2.874, 4.18, 21.048], [2.915, 2.175, 21.294], [1.323, 2.58, 19.976], [8.178, 6.186, 21.707], [4.691, 4.514, 25.398], [6.321, 1.882, 21.13], [2.898, 7.467, 21.271], [6.75, 7.226, 18.023], [10.38, 6.293, 16.814], [2.796, 2.575, 17.759], [1.346, 9.808, 17.709], [0.406, 0.882, 15.508], [6.634, 11.312, 19.471], [5.194, 9.48, 15.562], [4.36, 10.1, 19.305], [2.961, 10.633, 15.485], [9.94, 5.132, 13.238], [5.136, 1.347, 13.395], [1.606, 4.871, 18.187], [9.208, 9.574, 14.871], [9.728, 2.66, 16.634], [2.103, 8.17, 14.291], [6.17, 3.059, 17.122], [2.034, 7.617, 16.952], [6.633, 5.233, 14.675], [2.719, 4.454, 13.154]]}, "run_times": ["melt and quench of 2 cells with the learned potential PET-MAD, 64 runs (162 atoms): 2,665 to 5,609 s each on 4 vCPUs (AMD EPYC, Intel Xeon).", "r²SCAN relaxation, 119 runs (162 atoms): 107 to 829 s each on 16 vCPUs (AMD EPYC, Intel Xeon).", "HSE06 single point, 4 runs (162 atoms): 426 to 900 s each on 16 vCPUs (AMD EPYC, Intel Xeon)."]}